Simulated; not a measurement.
{"formula": "CaAc2IrO6", "space_group": "P2_1/c", "property": "Bader charges", "method": {"name": "r²SCAN, with Bader's analysis of the density", "program": "our DFT code", "known_error": "In our tests on over 100 crystals, our DFT code's and VASP's mean charges of an element differed by 0.01 e in the median, and by about 0.3 e at most, in perchlorates, where our DFT code's match a calculation with all the electrons."}, "notes": ["A Bader charge is not an oxidation state: in a salt it's usually smaller, and in an alloy it also counts how the atoms share the space.", "Our own script averages the atoms' charges, and gives any maximum of the density on a bond between two like atoms of a non-metal or metalloid to those atoms.", "The values leave out spin–orbit coupling.", "The remaining notes are on the crystal's structure and ground state.", "The magnetic orders were compared without spin–orbit coupling, which is strong on Ir, and can change which is lowest.", "r²SCAN can choose the wrong magnetic order, or give one to a crystal that really has none."], "caution": "The crystal's structure or ground state is in some doubt; see the notes after the results.", "values": {"mean_charges_e": {"Ca": 1.53, "Ac": 2.27, "Ir": 1.72, "O": -1.3}, "mean_basin_volumes_Å3": {"Ca": 10.5, "Ac": 21.2, "Ir": 12.1, "O": 13.1}}, "structure": {"cell": {"a": 5.793, "b": 5.927, "c": 10.171, "beta": 124.65}, "sites": [["Ca", "2a", 0, 0, 0], ["Ac", "4e", 0.2588, 0.0502, 0.7497], ["Ir", "2d", 0.5, 0, 0.5], ["O", "4e", 0.1777, 0.024, 0.2621], ["O", "4e", 0.2602, 0.689, 0.0422], ["O", "4e", 0.3625, 0.2206, 0.0475]], "relaxed_in": "r²SCAN", "starting_structure": "a calculated one from the Alexandria database"}, "ground_state": {"method": "r²SCAN", "program": "our DFT code", "energy_above_hull_meV_per_atom": 0, "magnetic_order": "ferromagnetic", "kind_of_order_is_decided_in_this_method": false}, "notes_on_the_results": {"notes": ["The remaining notes are on the crystal's structure and ground state.", "The magnetic order is undecided, since the lowest states are too close to rank with confidence.", "The gap depends on the order: in r²SCAN and on the same k-points, another state, with opposed spins and no net moment, has a gap that is 0.24 eV wider.", "Without a U, the gap in r²SCAN of a compound with moments on an open d shell can be several times too narrow."]}, "run_times": {"this_property": ["Our DFT code, r²SCAN single point with Bader charges (20 atoms, 160 k-points, spin-polarised): 75 s on 16 vCPUs (Intel Xeon)."]}}